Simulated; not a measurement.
{"formula": "ZrFe2Si2", "space_group": "I4/mmm", "property": "magnetic ordering temperature, exchange couplings and magnons", "method": {"name": "r²SCAN linear response, with a classical Monte Carlo", "program": "The DFT code and UppASD 6.0.2"}, "notes": ["The spins are turned slightly, with all the electrons free to relax, and the energy is mapped on E = −Σ J e·e over pairs of unit vectors, so a positive J favours parallel spins.", "The Curie–Weiss temperature is much rougher than an ordering temperature, and can have the wrong sign where couplings compete.", "A coupling's neighbours are the number of such pairs that an atom of its first site has, on average.", "The remaining notes are on the crystal's structure and ground state.", "r²SCAN can give a metal moments that are too large, or that the real one lacks, and can choose the wrong order."], "caution": "Some of these results are doubtful; see the notes after them.", "structure": {"cell": {"a": 3.676, "c": 10.563}, "sites": [["Zr", "2a", 0, 0, 0], ["Fe", "4d", 0, 0.5, 0.25], ["Si", "4e", 0, 0, 0.3912]], "relaxed_in": "r²SCAN", "starting_structure": "a calculated one from the Materials Project"}, "values": {"neel_temperature_K": 1170, "mean_field_temperature_K": 2080, "curie_weiss_temperature_K": 1880, "model_keeps_the_order": true, "magnon_bandwidth_meV": 865, "fastest_magnon_speed_km_per_s": 21, "mean_spins_with_what_they_induce_μB": {"Fe": 2.51}, "chief_couplings": [{"pair": "Fe–Fe", "distance_Å": 2.6, "neighbours": 4, "spins": "parallel", "J_meV": 132.0}, {"pair": "Fe–Fe", "distance_Å": 3.68, "neighbours": 4, "spins": "parallel", "J_meV": -4.3}, {"pair": "Fe–Fe", "distance_Å": 5.2, "neighbours": 4, "spins": "parallel", "J_meV": 2.7}, {"pair": "Fe–Fe", "distance_Å": 5.89, "neighbours": 8, "spins": "opposed", "J_meV": -10.2}, {"pair": "Fe–Fe", "distance_Å": 6.43, "neighbours": 4, "spins": "opposed", "J_meV": 8.1}, {"pair": "Fe–Fe", "distance_Å": 6.43, "neighbours": 4, "spins": "opposed", "J_meV": 5.6}]}, "ground_state": {"method": "r²SCAN", "program": "dft", "energy_above_hull_meV_per_atom": 0, "magnetic_order": "antiferromagnetic"}, "notes_on_the_results": {"notes": ["In this calculation it is a metal.", "All of one atom's couplings add up to: Fe +537 meV. In such a sum each counts as positive where it favours this order. The model fades them out between 12 and 24 Å, and each sum is of the faded ones, though the chief couplings are given whole. In the model, parallel spins lie 26 meV per spin above this order, with the structure held.", "In the model this order is stable against every small turn, so no spiral, canting or other order lies lower.", "The magnons are from linear spin-wave theory without anisotropy. The long waves' speed in the slowest direction couldn't be settled. The higher magnons would be broadened by the electrons' spin flips.", "The response is on a k-mesh of 980 points, with a smearing of 0.1 eV.", "A metal's distant couplings converge slowly. In our test on 142 metals of up to 16 atoms, by the force theorem, a k-mesh 1.5 times as fine, with the couplings faded out by 36 Å, changed the mean-field temperature by a median 1%. It changed those stiffnesses and magnon speeds that we would give as values by a median 3%, and one in ten by over 14%, and it reversed the order's stability against small turns in 9 of the metals.", "The remaining notes are on the crystal's structure and ground state.", "The crystal's relaxation moved far from the starting structure."]}, "run_times": {"this_property": ["r²SCAN single point (10 atoms, 128 k-points, spin-polarised, light settings): 14 s on 4 vCPUs (AMD EPYC).", "r²SCAN single point with exchange couplings (10 atoms, 980 k-points, spin-polarised): 12 min on 8 vCPUs (Intel Xeon).", "UppASD, classical Heisenberg Monte Carlo temperature scan with the model's ground state and spin waves (4 spins and 3,272 couplings per cell, supercells of some thousands of spins): 7.0 min on 4 vCPUs (AMD EPYC).", "Together these used 2.1 vCPU-hours."]}}